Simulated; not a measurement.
{"formula": "FrAuS", "space_group": "Cmcm", "property": "spin–orbit splittings at the band edges", "method": {"name": "r²SCAN with spin–orbit coupling", "program": "dft", "known_error": "In our tests on 11 semiconductors with no atom heavier than tellurium, r²SCAN's split-off energies were typically 5% under the measured ones (in Carrier and Wei, arXiv:cond-mat/0403409), while its gaps are usually too narrow, and its spin splittings have had only one test against measurement (Sakano et al., arXiv:1205.3005)."}, "notes": ["The bands, and so the gap, were made self-consistent with spin–orbit coupling, with no atom moved.", "The crystal has an inversion, which with time reversal keeps every level twofold, so no band's spins are split.", "Coordinates of k are in the reciprocal axes of the conventional cell.", "The remaining notes are on the crystal's structure and ground state.", "Nearly all the compounds of Fr from which the hull is built are copies of like elements' compounds, so a missing competing phase is likelier than usual.", "The gap in r²SCAN+rVV10 is typically 20 to 30% too narrow, by our tests.", "With spin–orbit coupling a gap in r²SCAN+rVV10 is usually too narrow, so it needn't be nearer the real one than the gap without."], "structure": {"cell": {"a": 7.082, "b": 8.55, "c": 6.735}, "sites": [["Fr", "4c", 0, 0.375, 0.25], ["Au", "4a", 0, 0, 0], ["S", "4c", 0, 0.8133, 0.25]], "relaxed_in": "r²SCAN+rVV10", "starting_structure": "a guess, made by putting other elements into another crystal's structure, with its cell estimated from like compounds, by learned potentials and a fit to DFT's volumes"}, "values": {"r²SCAN_gap_without_the_coupling_eV": 2.06, "r²SCAN_gap_with_the_coupling_eV": 1.95, "valence_top_at": "zone-boundary point k = (0, 1, 0)", "conduction_bottom_at": "near k = (0, 0.09, 0)", "valence_spin_splitting_meV": 0, "valence_spin_splitting_coefficient_α_eV_Å": 0, "conduction_spin_splitting_meV": 0, "conduction_spin_splitting_coefficient_α_eV_Å": 0}, "ground_state": {"method": "r²SCAN+rVV10", "program": "dft", "energy_above_hull_meV_per_atom": 0, "magnetic_order": "none"}, "notes_on_the_results": {"notes": ["Without the coupling, neither edge is a threefold level that lies clear of the other bands, so no split-off energy is given."]}, "run_times": {"this_property": ["r²SCAN single point, 2 runs (6 atoms): 9 s (48 k-points) and 17 s (192 k-points) on 4 vCPUs (Intel Xeon).", "r²SCAN single point with band energies, 3 runs (6 atoms, 48 k-points): from 11 s (bands at 8 k-points) to 21 s (bands at 70 k-points) on 4 vCPUs (Intel Xeon), summing to 43 s.", "r²SCAN+SOC single point with band energies (6 atoms, 48 k-points, with a search for the band edges over many further k-points): 2.0 min on 16 vCPUs (Intel Xeon).", "Together these used 36 vCPU-minutes."]}}